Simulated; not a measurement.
{"formula": "Ba2Ge2Se5", "space_group": "Pnma", "property": "electric field gradients and quadrupole couplings", "method": {"name": "r²SCAN+rVV10", "program": "dft", "known_error": "In our tests on 74 crystals, 83 quadrupole couplings of various elements lay typically 10% from the measured ones, and within 25% four times in five, though small ones can be far off."}, "notes": ["The gradients are for atoms at rest. Vzz is the tensor's principal value of largest size. A coupling is the size of eQVzz/h, for the isotope's tabulated quadrupole moment Q (Stone, IAEA, INDC(NDS)-0833, 2021). A site's number counts its element's sites in the structure's order.", "The remaining notes are on the crystal's structure and ground state.", "The gap in r²SCAN+rVV10 is typically 20 to 30% too narrow, by our tests."], "caution": "Some of these results are doubtful; see the notes after them.", "structure": {"cell": {"a": 12.621, "b": 9.147, "c": 9.167}, "sites": [["Ba", "8d", 0.1771, 0.0052, 0.1221], ["Ge", "4c", 0.4021, 0.25, 0.319], ["Ge", "4c", 0.464, 0.25, 0.9729], ["Se", "4c", 0.0058, 0.25, 0.9709], ["Se", "4c", 0.2216, 0.25, 0.387], ["Se", "4c", 0.2822, 0.25, 0.8807], ["Se", "8d", 0.059, 0.543, 0.6742]], "relaxed_in": "r²SCAN+rVV10", "starting_structure": "a calculated one from the Materials Project"}, "values": {"sites": {"Ba": {"Vzz_1e21_V_per_m2": 2.73, "asymmetry": 0.71, "Vzz_axis": "at 21° to its shortest bond (to Se)", "isotope": "137Ba", "quadrupole_coupling_size_MHz": 15.6, "highest_NQR_line_MHz": 8.41}, "Ge1": {"Vzz_1e21_V_per_m2": -1.92, "asymmetry": 0.6, "isotope": "73Ge", "quadrupole_coupling_size_MHz": 9.12, "highest_NQR_line_MHz": 1.47}, "Ge2": {"Vzz_1e21_V_per_m2": -13.7, "asymmetry": 0.21, "isotope": "73Ge", "quadrupole_coupling_size_MHz": 64.9, "highest_NQR_line_MHz": 10.8}, "Se1": {"Vzz_1e21_V_per_m2": 32.4, "asymmetry": 0.03}, "Se2": {"Vzz_1e21_V_per_m2": 32.1, "asymmetry": 0.02}, "Se3": {"Vzz_1e21_V_per_m2": 19.7, "asymmetry": 0.02}, "Se4": {"Vzz_1e21_V_per_m2": -26.2, "asymmetry": 0.98}}}, "ground_state": {"method": "r²SCAN+rVV10", "program": "dft", "energy_above_hull_meV_per_atom": 0, "magnetic_order": "none"}, "notes_on_the_results": {"notes": ["Where the asymmetry is near 1, Vzz's sign and axis say little."]}, "run_times": {"this_property": ["r²SCAN+rVV10 single point with electric field gradients (36 atoms, 36 k-points): 36 s on 16 vCPUs (AMD EPYC)."]}}